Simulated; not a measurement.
{"formula": "NaLiNi(PO4)F", "space_group": "P2_1/c", "property": "band gap", "method": {"name": "HSE06, without phonons or spin–orbit coupling", "program": "dft", "known_error": "In our tests on 44 magnetic insulators of 3d metals, HSE06 missed the measured gap, mostly an edge of absorption, by 0.7 eV on average, and was usually too wide."}, "notes": ["The least direct gap is taken within one spin.", "HSE06's band edges were sought on its k-mesh, at points where the ground state's bands lie at or near their edges, and where its own levels pointed to a narrower gap. So a place that symmetry doesn't fix is usually taken from those bands, and is only rough.", "Excitations within a partly filled d shell can absorb light far below this gap.", "Coordinates of k are in the reciprocal axes of the conventional cell.", "The remaining notes are on the crystal's structure and ground state.", "r²SCAN+U can choose the wrong magnetic order, or give one to a crystal that really has none."], "caution": "The crystal's structure or ground state is in some doubt; see the notes after the results.", "values": {"band_gap_eV": 5.75, "gap_type": "between opposite spins", "valence_top_at": "Γ", "conduction_bottom_at": "near k = (0.33, 0, 0.33)", "least_direct_gap_eV": 5.95, "least_direct_gap_at": "near k = (0.19, 0.11, 0.42)", "sizes_of_the_largest_moments_within_atomic_spheres_μB": {"Ni": 1.75}}, "structure": {"cell": {"a": 6.782, "b": 11.174, "c": 5.011, "beta": 89.68}, "sites": [["Na", "4e", 0.0123, 0.1658, 0.2466], ["Li", "4e", 0.2386, 0.08, 0.7347], ["Ni", "4e", 0.4799, 0.1722, 0.266], ["P", "4e", 0.2561, 0.5817, 0.7263], ["O", "4e", 0.0433, 0.6244, 0.7633], ["O", "4e", 0.2826, 0.0417, 0.359], ["O", "4e", 0.3043, 0.5731, 0.4239], ["O", "4e", 0.3968, 0.6714, 0.8637], ["F", "4e", 0.29, 0.2118, 0.9622]], "relaxed_in": "r²SCAN+U (U = 2.4 eV on Ni)", "starting_structure": "a measured one from the Crystallography Open Database"}, "ground_state": {"method": "r²SCAN+U", "program": "dft", "energy_above_hull_meV_per_atom": 0, "band_gap_eV": 4.42, "magnetic_order": "ferromagnetic", "kind_of_order_is_decided_in_this_method": false}, "notes_on_the_results": {"notes": ["The valence top is in the majority spin, and the conduction bottom in the other.", "The remaining notes are on the crystal's structure and ground state.", "The magnetic order is undecided, since the lowest states are too close to rank with confidence.", "The gap depends on the order: in r²SCAN+U and on the same k-points, another state, with opposed spins and no net moment, has a gap that is 0.07 eV wider."]}, "run_times": {"this_property": ["HSE06 single point with band energies (36 atoms, 18 k-points, bands at 8 k-points, spin-polarised): 1.8 min on 16 vCPUs (AMD EPYC)."]}}